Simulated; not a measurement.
{"formula": "CsSnBO3", "space_group": "P2_13", "property": "Mössbauer parameters", "of": {"nucleus": "119Sn"}, "method": {"name": "r²SCAN", "program": "dft", "known_error": "In our tests its isomer shifts missed 27 measured ones by 0.12 mm/s on average, and its splittings were typically a quarter off, and too large for tin(II)."}, "notes": ["The parameters are for atoms at rest. Velocities are for the γ ray of 23.87 keV. The splitting has the sign of eQVzz, for the excited level's tabulated quadrupole moment Q of −132 mb (Stone, IAEA, INDC(NDS)-0833, 2021).", "The isomer shift is against CaSnO₃ or SnO₂, from the density at the nucleus by a straight line that is fitted to the measured shifts of 27 sites. How well it ranks similar crystals hasn't been tested.", "Spin–orbit coupling is left out, which can move the gradients at and beside Sn. In our tests it moved some heavy elements' by next to nothing, and Bi's in Bi₂Se₃ by over half.", "The remaining notes are on the crystal's structure and ground state.", "The gap in r²SCAN is typically 20 to 30% too narrow, by our tests."], "structure": {"cell": {"a": 7.98}, "sites": [["Cs", "4a", 0.3153, 0.3153, 0.3153], ["Sn", "4a", 0.7003, 0.7003, 0.7003], ["B", "4a", 0.0728, 0.0728, 0.0728], ["O", "12b", 0.0219, 0.7114, 0.4679]], "relaxed_in": "r²SCAN", "starting_structure": "a guess, made by putting other elements into another crystal's structure, and relaxing or resizing it with learned potentials"}, "values": {"sites": {"Sn": {"isomer_shift_mm_per_s": 2.47, "quadrupole_splitting_mm_per_s": 2.17, "Vzz_1e21_V_per_m2": -26.2, "asymmetry": 0, "Vzz_axis": "along ⟨111⟩"}}}, "ground_state": {"method": "r²SCAN", "program": "dft", "energy_above_hull_meV_per_atom": 0, "magnetic_order": "none"}, "notes_on_the_results": {"notes": ["By Löwdin's projections, Sn's valence shell holds 1.48 s and 1.48 p electrons, of which the p orbital along the axis of Vzz holds 0.72 electrons, and the two across it 0.38 each on average. These counts move charge from anions to cations, so they compare only between sites with like neighbours, and to about 0.03 electron. In our tests such counts followed large changes of a gradient, but not always those of about 10%. In a few test crystals an s electron was worth about +3.6 mm/s of shift, and a p electron −0.4."]}, "run_times": {"this_property": ["r²SCAN single point with electric field gradients (24 atoms, 5×5×5 k-mesh): 21 s on 4 vCPUs (AMD EPYC).", "r²SCAN single point (24 atoms, 5×5×5 k-mesh): 31 s on 4 vCPUs (AMD EPYC).", "Together these used 3.5 vCPU-minutes."]}}